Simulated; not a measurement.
{"formula": "C12H20N6O8S2Zn", "space_group": "C2/m", "property": "effective masses", "method": {"name": "r²SCAN+rVV10 without spin–orbit coupling or phonons, as the bare bands' conductivity masses, averaged over each edge's carriers at 300 K", "program": "The DFT code and BoltzTraP2 26.3.1"}, "notes": ["A carrier's mass is the harmonic mean over directions.", "The distance to the next band is the least at one k-point, among the states within 0.1 eV of the edge.", "A density-of-states mass gives the effective density of states at 300 K, and can lie under the conductivity mass where a band isn't parabolic.", "Values are capped at 50 mₑ. A heavier mass is only rough, and the interpolation's noise can make it far too light.", "Coordinates of k are in the reciprocal axes of the conventional cell.", "The remaining notes are on the crystal's structure and ground state.", "In a crystal of molecules, the gap in r²SCAN+rVV10 was typically 35 to 45% narrower than by G₀W₀ in our tests."], "structure": {"cell": {"a": 16.754, "b": 6.519, "c": 10.014, "beta": 112.64}, "sites": [["Zn", "2a", 0, 0, 0], ["C", "4i", 0.1035, 0, 0.4621], ["C", "4i", 0.1839, 0, 0.5931], ["C", "4i", 0.2054, 0, 0.1831], ["C", "4i", 0.247, 0, 0.8475], ["C", "4i", 0.2658, 0, 0.5921], ["C", "4i", 0.328, 0, 0.8452], ["O", "4i", 0.0993, 0, 0.7265], ["O", "4i", 0.4132, 0, 0.7104], ["O", "8j", 0.0329, 0.2356, 0.8837], ["N", "4i", 0.1292, 0, 0.1382], ["N", "4i", 0.1757, 0, 0.7235], ["N", "4i", 0.3371, 0, 0.7165], ["H", "4i", 0.1176, 0, 0.3647], ["H", "4i", 0.2366, 0, 0.9475], ["H", "4i", 0.2781, 0, 0.4934], ["H", "4i", 0.3861, 0, 0.9426], ["H", "8j", 0.0143, 0.3201, 0.1827], ["H", "8j", 0.0638, 0.1787, 0.8268], ["H", "8j", 0.0646, 0.1343, 0.4623], ["S", "4i", 0.3103, 0, 0.2455]], "relaxed_in": "r²SCAN+rVV10", "starting_structure": "a measured one from the Crystallography Open Database"}, "values": {"electron_mass_mₑ": 4.6, "electron_masses_by_direction_mₑ": {"at 6° from c": 2.5, "along b": 6.0, "at 6° from the normal to the bc plane": 11}, "electron_density_of_states_mass_mₑ": 4.0, "effective_density_of_conduction_states_at_300_K_per_cm3": 2e+20, "conduction_bottom_at": "zone-boundary point k = (1, 0, 0)", "distance_to_the_next_conduction_band_eV": 0.14, "hole_mass_mₑ": 4.0, "hole_masses_by_direction_mₑ": {"along b": 1.6, "at 9° from the normal to the bc plane": 11, "at 9° from c": "over 50"}, "hole_density_of_states_mass_mₑ": 6.0, "effective_density_of_valence_states_at_300_K_per_cm3": 3.7e+20, "valence_top_at": "zone-boundary point k = (1, 0, 0)", "distance_to_the_next_valence_band_eV": 0.03}, "ground_state": {"method": "r²SCAN+rVV10", "program": "dft", "energy_above_hull_meV_per_atom": 333, "magnetic_order": "none"}, "notes_on_the_results": {"notes": ["Holes, whose edge lies at the zone-boundary point k = (1, 0, 0): 1.56 mₑ along b, 10.6 at 9° from the normal to the bc plane and 110 at 9° from c, with a harmonic mean of 4.02. Their density-of-states mass, with all bands and valleys, is 5.96 mₑ. At the edge's own wavevector, the next band lies 0.06 eV lower. Among the states within 0.1 eV of the edge, that vertical distance falls to about 0.03 eV.", "The remaining notes are on the crystal's structure and ground state.", "Its volume ends 7% smaller than in the measured structure from which it began. The calculation leaves out thermal and zero-point expansion."], "on_the_method": {"known_error": "We have no test on crystals of molecules or on bands as narrow as its electrons' and holes', whose masses depend strongly on the functional, and whose real carriers often hop as small polarons."}}, "run_times": {"this_property": ["r²SCAN+rVV10 single point with band energies, 5 runs (49 atoms, 24 k-points): from 12 s (bands at 35 k-points) to 58 s (bands at 320 k-points) on 16 vCPUs, summing to 3.0 min.", "BoltzTraP2, band interpolation and Boltzmann transport (49 atoms, 6 bands, 466 irreducible k-points): 6 s on 4 vCPUs (AMD EPYC).", "Together these used 49 vCPU-minutes."]}}